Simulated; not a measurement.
{"formula": "CaNi4B", "space_group": "P6/mmm", "property": "optical response and colour of a metal", "method": {"name": "r²SCAN", "program": "dft", "known_error": "In our tests on 21 metals, its reflectance near 633 nm missed the measured one by 4 percentage points in the median, but by 19 to 28 in copper, TiN and AuAl₂, and in an earlier test by 38 in VN."}, "notes": ["The spectrum is that of independent particles, without local fields or spin–orbit coupling. The free electrons' damping isn't calculated, but taken as 0.1 eV. The transitions between bands are smeared by 0.1 eV, and their lifetimes, which would smooth peaks and dips, are left out.", "A reflectance is a flat surface's at normal incidence, and the colour is that of its mirror reflection in daylight. They and ε are means over polarisations. The film is free-standing and has that mean ε, and the sunlight is AM1.5G. The sphere is far smaller than the wavelength, and a value for a range is a mean over photon energy.", "The lowest plasmon is taken as the first energy at which ε₁ rises through zero with an ε₂ under 2, or under 5 if that zero is sharp. The strongest peak of energy loss can lie far higher. Over 8 eV ε₁ often grazes zero, so the plasmon can be many eV wide, and another zero could have counted. Its energy hasn't been tested against measurement."], "structure": {"cell": {"a": 4.995, "c": 6.776}, "sites": [["Ca", "1a", 0, 0, 0], ["Ca", "1b", 0, 0, 0.5], ["Ni", "2c", "1/3", "2/3", 0], ["Ni", "6i", 0.5, 0, 0.2946], ["B", "2d", "1/3", "2/3", 0.5]], "relaxed_in": "r²SCAN", "starting_structure": "a measured one from the Crystallography Open Database"}, "values": {"unscreened_plasma_energy_of_free_electrons_eV": 3.19, "least_unscreened_plasma_energy_over_polarisations_eV": 3.12, "polarisation_of_plasmon_and_onset": "none, as they are those of the mean ε", "lowest_plasmon_eV": 13.28, "interband_onset_eV": null, "reflectance_percent": {"450 nm": 54, "550 nm": 56, "633 nm": 58, "650 nm": 59}, "permittivity_at_633_nm": {"ε1": -5.2, "ε2": 18}, "interband_ε2": {"0.5 eV": 77, "0.75 eV": 48, "1 eV": 42, "1.25 eV": 29, "1.5 eV": 26, "2 eV": 18, "3 eV": 11, "5 eV": 6.6}, "plasmonic_quality_−ε1/ε2_at_633_nm": 0.28, "colour_CIELAB": {"L*": 80, "a*": 1, "b*": 2, "C*": 3}, "sunlight_absorbed_by_an_opaque_piece_percent": 40, "daylight_through_a_10_nm_film_percent": 26, "width_of_hyperbolic_range_eV": 0.0, "absorption_of_a_small_sphere_in_water_um2_per_um3": {"400 to 700 nm": 18, "700 to 1350 nm": 5.0}, "mean_interband_ε2_from_800_to_2500_nm": 41}, "ground_state": {"method": "r²SCAN", "program": "dft", "energy_above_hull_meV_per_atom": 0, "magnetic_order": "none"}, "notes_on_the_results": {"notes": ["The free electrons' plasma energy is 3.19 eV (3.1 across c and 3.3 along c). The mean ε₁ first rises through zero at 4.36 eV, but with an ε₂ of 5.5 that is too damped to count as a plasmon. The lowest zero that is sharp, or has little loss, is the plasmon at 13.28 eV.", "Up to 8 eV, the mean ε₂ of the transitions between bands has a local peak of 7.2 at 5.2 eV. It is already over 1 at 0.3 eV, the lowest energy that is looked at, so no onset is given. A clear window, in which it stays under 1 just above the plasmon, is looked for only where the plasmon lies under 5 eV.", "At 633 nm, by axis, ε is −1.1 + 18i across c and −14 + 19i along c. Depending on the polarisation, it reflects 53% across c and 69% along c, a contrast of 16 points.", "Between 0.5 and 5 eV, a small sphere of it in water absorbs with its most prominent peak at 4.08 eV, where its cross-section for each volume is 72 μm² per μm³ and ε is −3.1 + 5.1i for the polarisation that absorbs most. The sphere's plasmon needs ε₁ near −3.5 and a small ε₂.", "From 4.24 eV to 5.25 eV, ε₁ is negative for one polarisation and positive for another, and that is the widest of several such stretches. But to count as hyperbolic it has to be larger in size than ε₂ in both, and no such range is 0.05 eV wide. Within that stretch it comes nearest at 4.61 eV, where ε is 0.91 + 6.4i across c and −0.92 + 6.6i along c."]}, "run_times": {"this_property": ["r²SCAN single point with independent-particle optics (12 atoms, 567 k-points, 98 empty bands): 51 min on 4 vCPUs (AMD EPYC)."]}}